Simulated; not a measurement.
{"material": "amorphous Ta₉₁Ti₉ oxide", "nominal_atomic_percent": {"O": 71.06, "Ta": 26.34, "Ti": 2.6}, "how_its_cells_were_made": "The learned potential PET-MAD-S 1.6 cooled 6 melts of about 99 atoms (starting temperature 3700 to 4500 K) at 81 to 99 K/ps, with its pressure corrected to DFT's, to 45% of their starting temperature, and then to 300 K in a few ps. VASP, in r²SCAN+rVV10 without spin, then relaxed each glass's atoms and volume at 0 K. Springs kept the hot anions from pairing. So fast a quench leaves more disorder than a real glass has, and the composition may really crystallise or unmix.", "cells": 6, "density": {"method": "The volume that VASP's r²SCAN+rVV10 gave after the learned potential's quench.", "known_error": "It was 4% from the measured density (root mean square) in 45 oxide glasses and dense films.", "g_per_cm3": 7.27}, "thermal_conductivity": {"method": "Calculated by the harmonic theory of Allen and Feldman, in r²SCAN+rVV10 without spin, by our plane-wave PAW DFT code. That relaxed each cell's atoms again at its volume, to 0.003 eV/Å, and found its force constants by perturbation theory, at 500 eV and Γ. They were interpolated to 4×4×4 wavevectors, with the long-ranged forces of the Born charges. A mode's diffusivity sums its couplings to the others by the heat flux, and we gave that sum's delta function a Gaussian's standard deviation of 1.1 to 1.2 meV, which is four spacings of the lower half of the modes. The modes have Bose–Einstein statistics, and the structure is frozen at every temperature. Anharmonicity, the long free paths of sound waves, any electrons' heat and a film's interfaces are left out.", "known_error": "It usually reads low, and it failed its check on films. For about 55 bulk oxide glasses at room temperature, it gave a median 0.8 of the measured value, and 0.65 to 1.1 for eight in ten. About a quarter of those were measured as diffusivities, which we multiplied by our own heat capacities. For 19 oxide and nitride films the median was 0.8 too, but that range was 0.5 to 1.6, and it predicted the changes between one laboratory's films no better than assuming none. In–Zn and In–Ga–Zn oxides read 0.45 to 0.75, and no oxide of Hf or Zr could be checked. Other temperatures are nearly unchecked, and the cold values can be much lower still, as Si₃N₄'s was at 100 K.", "numerical_tests": "In tests on three to fourteen oxide cells each, other k-points, a higher cutoff or HSE06 moved the value at 300 K by under 2%. Twice the atoms moved Al₂O₃'s by 2%, and SiO₂'s by −1 ± 8%. VASP's force constants, with our own sum, agreed within 3% in two cells.", "cautions": ["Some of these results are doubtful; see the notes after them."], "at_300_k_w_per_m_k": 0.689, "its_standard_error_over_the_cells": 0.01, "by_cell_at_300_k_w_per_m_k": {"1": 0.679, "2": 0.738, "3": 0.671, "4": 0.705, "5": 0.672, "6": 0.668}, "thermal_diffusivity_at_300_k_mm2_per_s": 0.31, "by_temperature_w_per_m_k": {"100 K": 0.363, "150 K": 0.488, "200 K": 0.576, "250 K": 0.641, "300 K": 0.689, "400 K": 0.752, "500 K": 0.789, "600 K": 0.813}, "notes_on_the_results": {"cautions": ["In cell 4, some interpolated modes away from Γ are imaginary, and are left out."]}}, "minimum_thermal_conductivity": {"method": "Cahill and Pohl's formula, for comparison, with the speeds of sound from Voigt's averages of VASP's r²SCAN+rVV10 elastic constants. For those a learned potential proposed how the ions follow a strain.", "known_error": "For about 75 oxides and nitrides, the value at 300 K was a median 1.0 times the measured one, and 0.7 to 1.6 for eight in ten. Such cells' Young's moduli average about a fifth under the measured ones, so the speeds are probably a tenth low.", "longitudinal_and_transverse_speeds_km_per_s": [4.04, 2.25], "at_300_k_w_per_m_k": 0.77, "at_high_temperature_w_per_m_k": 0.83}, "thermodynamics": {"method": "Our harmonic sums over the same r²SCAN+rVV10 modes of our DFT code, at constant volume.", "known_error": "They weren't checked against measurements. They leave out anharmonicity, expansion, the glass transition and the configurational entropy.", "heat_capacity_j_per_g_k": {"100 K": 0.132, "150 K": 0.193, "200 K": 0.241, "250 K": 0.278, "300 K": 0.305, "400 K": 0.342, "500 K": 0.364, "600 K": 0.377}, "vibrational_entropy_at_300_k_j_per_k_and_mole_of_atoms": 20.2, "zero_point_energy_mev_per_atom": 72.0}, "vibrations": {"method": "Our sums over the same harmonic r²SCAN+rVV10 modes and Allen–Feldman diffusivities of our DFT code, with the cells pooled. A participation ratio is 1 where all atoms share a mode's energy equally.", "known_error": "They weren't checked against measurements. In four cells of various glasses, VASP's wavenumbers agreed within about 5 cm⁻¹ (root mean square). So small a cell describes the lowest band poorly, and overstates a localised mode's participation ratio.", "columns": ["per cent of the modes", "their mean diffusivity in mm²/s", "per cent of the conductivity at 300 K", "their mean participation ratio at Γ", "per cent of the infrared intensity at Γ, by the Born charges of every cell"], "by_wavenumber_per_cm": {"0 to 100": [11.1, 0.499, 24.0, 0.24, 0.8], "100 to 200": [17.4, 0.341, 24.8, 0.36, 5.2], "200 to 300": [16.2, 0.307, 19.3, 0.4, 12.9], "300 to 400": [14.0, 0.277, 13.6, 0.36, 12.4], "400 to 500": [11.6, 0.19, 6.7, 0.25, 11.3], "500 to 600": [7.7, 0.18, 3.5, 0.17, 15.3], "600 to 700": [9.0, 0.216, 4.0, 0.2, 26.1], "700 to 800": [4.0, 0.183, 1.3, 0.18, 9.6], "800 to 900": [4.0, 0.358, 1.8, 0.22, 3.3], "900 to 1000": [4.1, 0.25, 1.0, 0.17, 2.8], "1000 to 1100": [0.9, 0.055, 0.0, 0.07, 0.3]}}, "dielectric_response": {"method": "Perturbation theory in r²SCAN+rVV10 by our DFT code, on a shifted 2×2×2 mesh, with the ions' part from the harmonic modes at Γ. One soft mode can dominate that part in a cell, so these are medians over every cell.", "known_error": "These weren't themselves checked against measurements. In 356 oxide cells both constants were a median 2% above those of a method in VASP, whose static constant erred by about 25% against measured oxides. That one was 1.6 to 1.8 times too high for five of nine films with much La or Zr, and only 0.4 to 0.6 of the four highest measured constants, those of Nb₂O₅, SrTa₂O₆, LaLuO₃ and a bismuth borate.", "electronic_dielectric_constant": 4.41, "static_dielectric_constant": 21.7, "mean_born_charges_e": {"O": -2.55, "Ta": 6.35, "Ti": 5.22}}, "run_times": ["r²SCAN+rVV10 relaxation, perturbation theory with a field and Allen–Feldman sums in our DFT code, 6 runs (97 to 100 atoms): 534 to 708 s each on 16 vCPUs (AMD EPYC)."]}